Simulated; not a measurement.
{"formula": "TiNiSn", "space_group": "F-43m", "property": "relaxed structure and ground state", "method": {"name": "LAK", "program": "VASP 6.6.1", "in_general": "The crystal is relaxed with density functional theory in VASP, a plane-wave PAW code, using LAK, a meta-GGA functional, with spin. DFT starts from a learned potential's guess (PET-MAD or PET-OMat) where that lies near the starting structure, and from the starting structure too where the guess goes far. A few collinear magnetic orders are tried wherever a moment survives, and the relaxation keeps the starting symmetry unless such an order lowers it. All this is at 0 K, for perfectly ordered crystals, without zero-point energy, spin–orbit coupling, a Hubbard U or long-range dispersion forces. VASP gives the energies, forces and stresses, and our own optimiser moves the atoms and the cell, with the stress corrected for the finite cutoff."}, "structure": {"cell": {"a": 5.996}, "sites": [["Ti", "4a", 0, 0, 0], ["Ni", "4c", 0.25, 0.25, 0.25], ["Sn", "4b", 0.5, 0.5, 0.5]], "relaxed_in": "LAK", "starting_structure": "a calculated one from the Materials Project", "before_relaxation": {"space_group": "F-43m", "cell": {"a": 5.907}, "sites": [["Ti", "4a", 0, 0, 0], ["Ni", "4c", 0.25, 0.25, 0.25], ["Sn", "4b", 0.5, 0.5, 0.5]]}}, "values": {"volume_Å3_per_atom": 17.97, "density_g_per_cm3": 6.94, "formation_energy_eV_per_atom": -0.42, "band_gap_eV": 0.6, "least_direct_gap_eV": 1.35, "magnetic_order": "none"}, "notes_on_the_results": {"notes": ["Relaxed TiNiSn: space group F-43m, 3 atoms in the primitive cell, 17.97 Å³ per atom, 6.94 g/cm³", "Neighbours: Ti has 4 Ni at 2.60 Å and 6 Sn at 3.00 Å. Ni has 4 Ti at 2.60 Å and 4 Sn at 2.60 Å. Sn has 4 Ni at 2.60 Å and 6 Ti at 3.00 Å.", "Formation energy: −0.420 eV per atom, from ω-Ti (space group P6/mmm, ferrimagnetic in LAK, unlike the real metal; LAK puts this form 16 meV per atom lower than hcp Ti), ferromagnetic fcc Ni (space group Fm-3m) and grey Sn (space group Fd-3m).", "Magnetism: no moments survive from a start with parallel spins.", "Band gap (LAK): 0.60 eV, indirect, from Γ to X. The least direct gap is 1.35 eV, at a point near k = (0.26, 0.17, 0). Here k is in the reciprocal axes of the conventional cell."]}, "run_times": {"this_calculation": ["VASP, LAK single point, 3 runs (3 atoms): from 52 s (7×7×7 k-mesh) to 71 s (8×8×8 k-mesh) on 4 vCPUs (AMD EPYC), summing to 3.0 min.", "The learned potential PET-OMat, finite-difference Hessian to precondition DFT's relaxation (3 atoms): 7 s on 4 vCPUs (Intel Xeon).", "VASP, LAK relaxation (3 atoms, 6×6×6 k-mesh, 3 steps): 1.8 min on 4 vCPUs (AMD EPYC).", "VASP, LAK single point with band energies (3 atoms, 7×7×7 k-mesh, bands at 146 k-points): 3.8 min on 4 vCPUs (AMD EPYC).", "Together these used 35 vCPU-minutes."]}}